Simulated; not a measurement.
{"formula": "SrAu2Bi3", "space_group": "C2/m", "property": "orbital make-up of the electronic states", "method": {"name": "r²SCAN+rVV10, with Löwdin's projections of the states", "program": "our DFT code", "known_error": "In our tests on 61 crystals, our DFT code and VASP agreed within 0.05 eV on a centre and 1 point on a share nine times in ten, but another choice of orbitals often changes a share by 10 to 60% of itself, and typically moves a centre by 0.1 eV, or by 0.3 for an early metal's d and 0.7 for a metal's p."}, "notes": ["Our DFT code projects the states on free atoms' orbitals, made orthogonal by Löwdin's method, and our own script averages over energy, so counts and shares are approximate.", "A shell's centre is the mean energy of the middle 80% of its filled states, over all its element's atoms, and its marks are the means around their 10% and 90% points. Its count includes its share of the bonds, so a formally empty shell has one too.", "Energies are from the Fermi level, and states are counted down to −12 eV, or −17 for Bi 6s and Bi 6p. A shell may have gaps between its marks, so its centre is a mean and needn't be a level. Weight in a distant band can pull a mark far out, and the centre too.", "Densities of states are of both spins, and are converged to about 5%, except beside narrow peaks and in dips. Those at the Fermi level are averaged over about 0.1 eV, so beside a steep edge they take in its tail.", "The rest of the states lies in shells that aren't named, such as most elements' outer s, or in no orbital, as between the atoms. Most metals' empty p shells aren't projected on, so their neighbours' counts and shares take in part of that weight.", "The empty d shell of Sr is projected on for the shares, and not for the counts.", "The d shell of Sr is wide enough to take in part of the neighbours' states, so its weight at the Fermi level can be too high.", "These states are calculated without spin–orbit coupling, which would split Au 5d and Bi 6p."], "values": {"filled_shells": {"Au 5d": {"electrons_per_atom": 9.7, "centre_eV": -4.57, "lower_mark_eV": -5.4, "upper_mark_eV": -3.3}, "Bi 6s": {"electrons_per_atom": 1.9, "centre_eV": -10.79, "lower_mark_eV": -12.2, "upper_mark_eV": -5.6}, "Bi 6p": {"electrons_per_atom": 3.4, "centre_eV": -2.56, "lower_mark_eV": -5.9, "upper_mark_eV": -0.4}}, "states_at_the_fermi_level_per_eV_per_atom": 0.57, "mean_states_per_eV_per_atom_in_ranges_from_the_fermi_level": {"−1.5 to 0 eV": 0.56, "−0.3 to 0 eV": 0.53, "0 to 0.3 eV": 0.43, "0 to 1.5 eV": 0.35}, "shares_at_the_fermi_level_percent": {"Bi 6p": 63, "Sr 4d": 16, "Au 5d": 7, "Bi 6s": 3, "the rest": 11}, "states_at_the_fermi_level_per_eV_per_atom_of_its_element": {"Sr 4d": 0.55, "Au 5d": 0.12, "Bi 6s": 0.038, "Bi 6p": 0.72}}, "structure": {"cell": {"a": 17.593, "b": 4.532, "c": 8.931, "beta": 109.65}, "sites": [["Sr", "4i", 0.1124, 0, 0.0444], ["Au", "4i", 0.2494, 0, 0.8929], ["Au", "4i", 0.4955, 0, 0.8389], ["Bi", "4i", 0.0529, 0, 0.3811], ["Bi", "4i", 0.3149, 0, 0.625], ["Bi", "4i", 0.3532, 0, 0.2473]], "relaxed_in": "r²SCAN+rVV10", "starting_structure": "a calculated one from the Alexandria database"}, "ground_state": {"method": "r²SCAN+rVV10", "program": "our DFT code", "energy_above_hull_meV_per_atom": 75, "magnetic_order": "none"}, "notes_on_the_results": {"notes": ["Within 1.5 eV of the Fermi level the density of states, per eV and atom and averaged over about 0.1 eV, is highest (0.64) at −0.75 eV. Within 1.5 eV of the Fermi level it is lowest (0.25) at +0.95 eV."]}, "run_times": {"this_property": ["Our DFT code, r²SCAN+rVV10 single point with density of states, 2 runs (12 atoms, 320 k-points, 1,800-point k-mesh for the density of states): 73 s to 2.1 min each on 16 vCPUs.", "Of these, the runs added for the analysis of the shells (methods run: r²SCAN+rVV10) used 19 vCPU-minutes.", "Of these, the runs added for the analysis of the Fermi level (methods run: r²SCAN+rVV10) used 34 vCPU-minutes.", "A calculation may also rest on runs that weren't added for it."]}}